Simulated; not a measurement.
{"formula": "Li3Tb2DyS6", "space_group": "C2/m", "property": "relaxed structure and formation energy", "method": {"name": "r²SCAN", "program": "our DFT code", "known_error": "On compounds of trivalent lanthanides with 4f in the core in our tests, it missed measured volumes by 1.5% and five formation enthalpies by 0.1 eV per atom on average. Its competing phases and elements may have used any of our builds. Put on one zero, their energies agreed within 0.13 meV per atom in nine of ten, but about one magnetic run in fifty ended in another state."}, "notes": ["A learned potential took the relaxation's first steps, and DFT finished it. No distortion of lower symmetry was looked for, except any that an order of spins or orbitals brings, so the crystal may be unstable against one.", "The hull is built from a list of measured and predicted phases of these elements, in the same method. Most of those were relaxed by a learned potential and then loosely by DFT, which in a few left the potential's cell as it was.", "A label such as Li1 counts that element's sites, in the structure's order.", "The formation energy is relative to bcc Li, hcp Tb (taken without spin, though weak 5d moments would lower that metal by about 20 meV per atom in r²SCAN with 4f frozen), hcp Dy (taken without spin, though weak 5d moments would lower that metal by about 20 meV per atom in r²SCAN with 4f frozen) and orthorhombic S₈.", "Our list of phases has no other structure of this formula, so none was compared.", "Tb and Dy are calculated as trivalent, with their 4f electrons held in the core, so those moments and levels are left out. Their PAW files are pslibrary's, regenerated with an added f projector that was set by agreement with VASP.", "Holding 4f in the core leaves false steps in formation energy from one lanthanide to the next. The energy above the hull mostly cancels these steps. A frozen 4f shell overstates the lanthanides' contraction. In our r²SCAN tests against measured cells, insulators' volumes were typically 2% too large with Pr or Nd and 1 to 2% too small with Dy to Tm, against 0.5% too large with Y, La or Lu.", "The gap in r²SCAN is usually too narrow, but the 4f levels that are left out, above all Pr's and Tb's, can really lie inside a wide gap, and make the real one narrower still."], "structure": {"cell": {"a": 6.785, "b": 11.753, "c": 6.576, "beta": 110.11}, "sites": [["Li", "2a", 0, 0, 0], ["Li", "4g", 0, 0.3337, 0], ["Tb", "4h", 0, 0.1667, 0.5], ["Dy", "2d", 0, 0.5, 0.5], ["S", "4i", 0.2513, 0, 0.75], ["S", "8j", 0.2494, 0.334, 0.7502]], "relaxed_in": "r²SCAN", "before_relaxation": {"source": "a calculated one from the Alexandria database", "space_group": "C2/m", "cell": {"a": 6.801, "b": 11.78, "c": 6.58, "beta": 110.16}, "sites": [["Li", "2a", 0, 0, 0], ["Li", "4g", 0, 0.3335, 0], ["Tb", "4h", 0, 0.1667, 0.5], ["Dy", "2d", 0, 0.5, 0.5], ["S", "4i", 0.2515, 0, 0.7509], ["S", "8j", 0.2498, 0.3339, 0.7511]]}}, "values": {"formation_energy_eV_per_atom": -2.121, "energy_above_hull_meV_per_atom": 0, "band_gap_eV": 2.3, "gap_is_direct": false, "least_direct_gap_eV": 2.78, "density_g_per_cm3": 4.68, "volume_Å3_per_atom": 20.52, "magnetic_order_without_4f_moments": "none", "dimensions_of_bonding": 3, "is_polar": false, "nearest_neighbours_Å": {"Dy–S": 2.73, "Li–S": 2.73, "Tb–S": 2.74}, "neighbours": {"Li1": "6 S (4 at 2.73 and 2 at 2.75 Å) [LiS₆ octahedron]", "Li2": "6 S (4 at 2.73 and 2 at 2.75 Å) [LiS₆ octahedron]", "Tb": "6 S at 2.74 Å [TbS₆ octahedron]", "Dy": "6 S at 2.73 Å [DyS₆ octahedron]", "S1": "1 Dy at 2.73 Å, 3 Li (2 at 2.73 and 1 at 2.75 Å) and 2 Tb at 2.74 Å", "S2": "1 Dy at 2.73 Å, 3 Li (2 at 2.73 and 1 at 2.75 Å) and 2 Tb at 2.74 Å"}, "shortest_distances_of_other_pairs_Å": {"Li–Dy": 3.82, "Li–Tb": 3.83, "Li–Li": 3.91, "Tb–Tb": 3.92, "Tb–Dy": 3.92}, "lowest_mixture_of_other_formulas": [{"formula": "LiTbS2", "space_group": "R-3m", "share_of_atoms": 0.667, "formation_energy_eV_per_atom": -2.118, "structure_is_from": "the Materials Project"}, {"formula": "LiDyS2", "space_group": "R-3m", "share_of_atoms": 0.333, "formation_energy_eV_per_atom": -2.126, "structure_is_from": "the Materials Project"}], "energy_above_that_mixture_meV_per_atom": 0}, "notes_on_the_results": {"notes": ["Through its 6 S, each Li shares edges with 6 Li, 4 Tb and 2 Dy, and corners with 4 Tb and 2 Dy. Through its 6 S, Tb shares edges with 6 Li, 3 Tb and 3 Dy, and corners with 6 Li. Through its 6 S, Dy shares edges with 6 Li and 6 Tb, and corners with 6 Li.", "No moments survive from a start with parallel spins.", "The band gap is indirect, from a point near k = (0, 0.25, 0) to the zone-boundary point k = (0.5, 0.5, −0.5). The least direct gap lies at the zone-boundary point k = (0.5, 0.5, −0.5). Here k is in the reciprocal axes of the conventional cell."]}, "run_times": {"relaxation_and_ground_state": ["The learned potential PET-OMat, first guess at the structure, which DFT may not use (12 atoms): 8 s on 4 vCPUs (Intel Xeon).", "Our DFT code, r²SCAN single point, 2 runs (12 atoms): 28 s (36 k-points, spin-polarised) and 30 s (180 k-points) on 4 vCPUs (Intel Xeon).", "Our DFT code, r²SCAN relaxation (12 atoms, 36 k-points, 6 steps): 27 s on 4 vCPUs (Intel Xeon).", "Our DFT code, r²SCAN single point with band energies (12 atoms, 36 k-points, bands at 97 k-points): 8 s on 16 vCPUs (Intel Xeon).", "Our DFT code, r²SCAN single point with band energies, 4 runs (12 atoms, 36 k-points): from 11 s (bands at 5 k-points) to 20 s (bands at 47 k-points) on 4 vCPUs (Intel Xeon), summing to 66 s.", "Together these used 13 vCPU-minutes."]}}